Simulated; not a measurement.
{"formula": "C7H16N2O4S", "space_group": "P-1", "property": "effective masses", "method": {"name": "r²SCAN+rVV10 without spin–orbit coupling or phonons, as the bare bands' conductivity masses, averaged over each edge's carriers at 300 K", "program": "The DFT code and BoltzTraP2 26.3.1"}, "notes": ["A carrier's mass is the harmonic mean over directions.", "The distance to the next band is the least at one k-point, among the states within 0.1 eV of the edge.", "Values are capped at 50 mₑ. A heavier mass is only rough, and the interpolation's noise can make it far too light.", "Coordinates of k are in the reciprocal axes of the conventional cell.", "The remaining notes are on the crystal's structure and ground state.", "In a crystal of molecules, the gap in r²SCAN+rVV10 was typically 35 to 45% narrower than by G₀W₀ in our tests."], "caution": "Some of these results are doubtful; see the notes after them.", "values": {"electron_mass_mₑ": 1.7, "electron_masses_by_direction_mₑ": {"at 23° from the normal to the bc plane": 1.0, "at 23° from b": 2.0, "at 4° from [1−11]": 4.3}, "electron_density_of_states_mass_mₑ": 1.9, "effective_density_of_conduction_states_at_300_K_per_cm3": 6.5e+19, "conduction_bottom_at": "Γ", "distance_to_the_next_conduction_band_eV": 0.27, "hole_mass_mₑ": 4.1, "hole_masses_by_direction_mₑ": {"at 2° from [1−10]": 1.4, "at 20° from [110]": 41, "normal to the ab plane": "over 50"}, "hole_density_of_states_mass_mₑ": 9.3, "effective_density_of_valence_states_at_300_K_per_cm3": 7.1e+20, "valence_top_at": "zone-boundary point k = (0, 0.5, 0.5)", "distance_to_the_next_valence_band_eV": 0.36}, "structure": {"cell": {"a": 5.627, "b": 8.385, "c": 10.847, "alpha": 75.58, "beta": 75.47, "gamma": 79.81}, "sites": [["C", "2i", 0.0398, 0.1166, 0.268], ["C", "2i", 0.0495, 0.1359, 0.1247], ["C", "2i", 0.0773, 0.262, 0.4354], ["C", "2i", 0.1836, 0.7047, 0.4881], ["C", "2i", 0.3346, 0.3199, 0.2115], ["C", "2i", 0.3393, 0.3358, 0.0688], ["C", "2i", 0.352, 0.1619, 0.9164], ["H", "2i", 0.0278, 0.0158, 0.1097], ["H", "2i", 0.0449, 0.629, 0.7354], ["H", "2i", 0.105, 0.7735, 0.904], ["H", "2i", 0.1403, 0.9116, 0.6725], ["H", "2i", 0.1818, 0.02, 0.3011], ["H", "2i", 0.1656, 0.1388, 0.4731], ["H", "2i", 0.1692, 0.7055, 0.3888], ["H", "2i", 0.187, 0.3539, 0.441], ["H", "2i", 0.2067, 0.4427, 0.0375], ["H", "2i", 0.2667, 0.5808, 0.5304], ["H", "2i", 0.3328, 0.0355, 0.9139], ["H", "2i", 0.3627, 0.4368, 0.2291], ["H", "2i", 0.4837, 0.8111, 0.4261], ["H", "2i", 0.4744, 0.2218, 0.2453], ["H", "2i", 0.4559, 0.8157, 0.1269], ["H", "2i", 0.4763, 0.6399, 0.9882], ["O", "2i", 0.087, 0.7085, 0.1391], ["O", "2i", 0.2526, 0.4622, 0.7764], ["O", "2i", 0.2516, 0.2221, 0.6858], ["O", "2i", 0.3267, 0.8279, 0.4883], ["N", "2i", 0.0894, 0.2743, 0.2935], ["N", "2i", 0.2881, 0.1822, 0.0481], ["S", "2i", 0.1763, 0.2952, 0.8018]], "relaxed_in": "r²SCAN+rVV10", "starting_structure": "a measured one from the Crystallography Open Database"}, "ground_state": {"method": "r²SCAN+rVV10", "program": "dft", "energy_above_hull_meV_per_atom": 174, "magnetic_order": "none"}, "notes_on_the_results": {"notes": ["Holes, whose edge lies at the zone-boundary point k = (0, 0.5, 0.5): 1.41 mₑ at 2° from [1−10], 41.0 at 20° from [110] and 320 normal to the ab plane, with a harmonic mean of 4.08. Their density-of-states mass, with all bands and valleys, is 9.26 mₑ. At the edge's own wavevector, the next band lies 0.58 eV lower. Among the states within 0.1 eV of the edge, that vertical distance falls to about 0.36 eV."], "on_the_method": {"known_error": "We have no test on crystals of molecules or on bands as narrow as its holes', whose masses depend strongly on the functional, and whose real carriers often hop as small polarons."}}, "run_times": {"this_property": ["r²SCAN+rVV10 single point with band energies, 6 runs (60 atoms, 24 k-points): from 10 s (bands at 1 k-point) to 41 s (bands at 320 k-points) on 16 vCPUs (AMD EPYC), summing to 2.9 min.", "BoltzTraP2, band interpolation and Boltzmann transport (60 atoms, 4 bands, 582 irreducible k-points): 5 s on 4 vCPUs (Intel Xeon).", "Together these used 47 vCPU-minutes."]}}